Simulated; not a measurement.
{"property": "XPS core-level shifts at a defect", "host": "β-Ga₂O₃", "formula": "Ga2O3", "space_group": "C2/m", "defect": "Li on a site of Ga next to an interstitial Li", "symbol": "Li_Ga–Li_i(-1)", "charge": -1, "series": ["Core-level shifts of Li in β-Ga₂O₃", "Core-level shifts of the host's atoms around a guest on a site of Ga next to an interstitial Li in β-Ga₂O₃"], "method": "Every value is calculated by DFT, and not measured, in the plane-wave PAW program VASP 6.6.1. The cell has 170 sites, on a lattice from r²SCAN in our DFT code, with one mean-value k-point, a cutoff of 410 eV, a finer grid for the density than usual and the PAW files Ga_d_GW, Li_GW and O. The start is the lowest state of this charge in an earlier search of many sites, shapes and spins, in r²SCAN and HSE06. Its relaxation is in the meta-GGA r²SCAN, as a closed shell. That state's bonds, charges and core levels are used to choose at most three atoms, within 5.5 Å of the defect. On that structure, r²SCAN, the screened hybrid HSE06 and the GGA PBEsol give each one's binding energy as the difference of two total energies (ΔSCF), without and with a whole core hole. Its electron leaves the cell, the valence electrons relax, and the atoms and the other core electrons are held. The hole has no spin, and there is no spin–orbit coupling. Such an energy holds a constant of the PAW file, so only its shift is given, from a reference in the same supercell. Our own code aligns each cell with the perfect one by its far atoms' core levels, and takes out the potential of a charged defect's images, as Kumagai and Oba's point charges (Phys. Rev. B 89, 195205) in the crystal's calculated static permittivity. Bader charges are from critic2, with the smooth valence density summed in the whole density's basins, so they can differ from all-electron ones. The warm-ups start from neutral atoms' density, which in a charged cell draws a harmless warning from VASP's mixer (BRMIX).", "definitions": "A positive shift is to a higher binding energy. It's that between two peaks of one sample, with one Fermi level, in the limit of few defects. A defect that moves the Fermi level also moves all the peaks together, which isn't counted. A charged defect's own potential is counted, with no screening by free carriers or by a nearby defect of the other sign. The initial-state part is from the Kohn–Sham core level in the ground state, and the screening part is the rest, which is negative where the electrons screen the hole better than at the reference. The final state is the one that an SCF with a closed shell reached, and there are no satellites, widths or intensities. Few atoms lie beside a dilute defect, so a shift doesn't show that its peak could be seen. A small v is a vacancy.", "lab_check": "This method missed its lab check, whose mark was a mean miss of 25%. On 36 shifts of a host's atom with one or two known bonds changed, r²SCAN's mean miss was 0.63 eV, or 56% of the measured shifts' mean size (59% in HSE06 and 52% in PBEsol). Of the 34 that were measured at 0.3 eV or more, it gave 33 the right sign and 1 almost no shift, but it gave the smaller shift of Si–H in silicon the wrong sign. All are lines of O, C, Si, Ge or As, so no metal's line was checked, and none was measured at a lone defect in a bulk crystal. They are of the same bond at a surface, at an interface or in a film, where its strain, screening and charge differ. Our shift was too large in 13 of the 14 where our defect was charged (mostly O–H), and too small in 15 of the 22 where it was neutral. On 6 shifts between two forms of a guest, mostly in heavily doped or implanted samples, r²SCAN's mean miss was 2.55 eV (89%), with every sign right. Most of that miss is from two shifts in SiO₂ between forms of opposite charge, which it made about 2.5 times too large.", "known_error": "In our tests in r²SCAN, a cell about twice as large moved 35 shifts at 16 charged defects by a mean 0.02 eV (1.5% of their mean size) and at most 0.08, and 12 shifts at 6 neutral ones by a mean 0.04 eV (6%) and at most 0.15, at a deep defect in silicon. A cutoff of 600 eV with harder PAW files for the light elements moved 20 shifts by a mean 0.01 eV (0.7%). Like atoms' core levels in the perfect cells differ by up to 0.04 eV, and mostly by under 0.01, so a shift of under 0.1 eV means little. Searching 61 defects again, with three times the random moves, found a lower state at 7 of their 183 stable charges (4%).", "lines": [{"line": "Li 1s", "atom": "Li1", "which": "the defect's own Li", "neighbours_in_r²SCAN": "4 O at 1.80 to 1.99 Å, 1 Li at 2.16 Å and 1 Ga at 2.33 Å", "Bader_charge_in_r²SCAN_e": 0.82, "against": "the line of Li_Ga(-2) in the same crystal", "shift_eV": {"r²SCAN": 0.56, "HSE06": 0.54, "PBEsol": 0.55}, "agreement_between_methods": "The three methods agree on the sign. They span 0.02 eV, or 4% of their mean size.", "parts_in_r²SCAN_eV": {"initial_state": 0.98, "screening": -0.42}, "alignment_and_images_included_in_r²SCAN_eV": 0.31, "reference_sites_in_r²SCAN": [{"neighbours": "6 O at 1.98 to 2.26 Å", "Bader_charge_e": 0.87}]}, {"line": "Li 1s", "atom": "Li2", "which": "the defect's own Li", "neighbours_in_r²SCAN": "6 O at 1.83 to 2.37 Å and 1 Li at 2.16 Å", "Bader_charge_in_r²SCAN_e": 0.86, "against": "the line of Li_Ga(-2) in the same crystal", "shift_eV": {"r²SCAN": 0.79, "HSE06": 0.79, "PBEsol": 0.75}, "agreement_between_methods": "The three methods agree on the sign. They span 0.04 eV, or 5% of their mean size.", "parts_in_r²SCAN_eV": {"initial_state": 0.93, "screening": -0.14}, "alignment_and_images_included_in_r²SCAN_eV": 0.31, "reference_sites_in_r²SCAN": [{"neighbours": "6 O at 1.98 to 2.26 Å", "Bader_charge_e": 0.87}]}, {"line": "O 1s", "atom": "O5", "which": "the O whose bonds the defect changes most, or one of several such, which is on or near a site of its own, 1.8 Å from the nearest part of the defect", "neighbours_in_r²SCAN": "2 Ga at 1.79 Å and 1 Li at 1.83 Å", "Bader_charge_in_r²SCAN_e": -1.31, "against": "the line of O on the same kind of site in the perfect crystal", "shift_eV": {"r²SCAN": -1.26, "HSE06": -1.3, "PBEsol": -1.21}, "shift_from_the_mean_line_of_all_its_sites_eV": {"r²SCAN": -1.14, "HSE06": -1.17, "PBEsol": -1.1}, "agreement_between_methods": "The three methods agree on the sign. They span 0.09 eV, or 7% of their mean size.", "parts_in_r²SCAN_eV": {"initial_state": -1.39, "screening": 0.13}, "alignment_and_images_included_in_r²SCAN_eV": -0.37, "reference_sites_in_r²SCAN": [{"share": 0.33, "neighbours": "4 Ga at 1.87 to 2.08 Å", "Bader_charge_e": -1.31, "shift_from_the_mean_eV": 0.1}, {"is_this_atom's": true, "share": 0.33, "neighbours": "3 Ga at 1.84 to 1.94 Å", "Bader_charge_e": -1.3, "shift_from_the_mean_eV": 0.12}, {"share": 0.33, "neighbours": "3 Ga at 1.84 to 1.94 Å", "Bader_charge_e": -1.3, "shift_from_the_mean_eV": -0.22}]}], "structure_in_r²SCAN": {"shape": "One Li lies between the sites, with 4 O at 1.80 to 1.99 Å, 1 Li at 2.16 Å and 1 Ga at 2.33 Å. One Li lies 0.48 Å from a 6-fold site of Ga, with 6 O at 1.83 to 2.37 Å and 1 Li at 2.16 Å. Those two atoms are 2.16 Å apart. The site of Ga that holds Li is of kind 2 of 2, which has 6 O at 1.94 to 2.08 Å in the perfect crystal.", "largest_force_eV_per_Å": 0.03, "triplet_above_the_closed_shell_at_this_structure_and_k_point_eV": 3.55, "nearest_and_most_shifted_atoms": {"columns": "atom, x, y and z (Å from the defect's middle), Bader charge (e), and initial-state shift (eV; Ga 2p, Li 1s and O 1s) from its own site in the perfect crystal, or for one of the defect's own atoms from its reference", "rows": ["Li1 -0.771 0.000 0.756 +0.82 +0.98", "Li2 0.771 0.000 -0.756 +0.86 +0.93", "O3 0.057 1.601 0.836 -1.35 -1.13", "O4 0.059 -1.600 0.836 -1.35 -1.13", "O5 2.456 0.002 -0.048 -1.31 -1.39", "O6 -2.343 -0.004 1.866 -1.34 -0.01", "O7 0.599 -1.625 -1.852 -1.32 -0.93", "O8 0.597 1.622 -1.858 -1.32 -0.92", "O9 -1.551 -0.002 -1.075 -1.34 -0.82", "Ga10 -3.006 -0.006 0.084 +1.87 -0.09", "Ga11 0.622 -1.548 2.548 +1.89 -0.46", "Ga12 0.625 1.554 2.546 +1.89 -0.46", "O13 2.926 -0.001 -2.840 -1.30 -0.31", "Ga14 0.452 2.972 -0.395 +2.00 -0.57", "Ga15 0.452 -2.977 -0.392 +2.00 -0.58", "Ga16 -1.262 -1.501 -2.443 +2.00 -0.49", "Ga17 3.370 -1.509 0.222 +1.90 -0.63", "Ga18 3.377 1.511 0.224 +1.90 -0.62"]}, "references": {"Li_Ga(-2)": "One Li lies on a 6-fold site of Ga, with 6 O at 1.98 to 2.26 Å. The site of Ga that holds Li is of kind 2 of 2, which has 6 O at 1.94 to 2.07 Å in the perfect crystal."}, "primitive_cell_Å": ["0.0000 3.0398 0.0000", "-1.3888 0.0000 5.6410", "6.1283 -1.5199 0.0022"], "supercell_matrix": [[-2, -2, -1], [-4, 1, 0], [1, -1, -2]], "nearest_image_Å": 12.6}, "run_times": ["r²SCAN relaxation in VASP, with core levels and a triplet's single point, 2 runs (170 to 171 atoms): 1,922 to 2,040 s each on 16 vCPUs (AMD EPYC).", "r²SCAN relaxation of the perfect cell in VASP, with core levels (170 atoms): 1,010 s on 16 vCPUs (AMD EPYC).", "r²SCAN single point in VASP, and its Bader charges in critic2, 3 runs (170 to 171 atoms): 486 to 624 s each on 16 vCPUs (AMD EPYC).", "r²SCAN single points without a core hole and with each, in VASP, from a semilocal warm-up, 3 runs (170 to 171 atoms): 1,449 to 1,673 s each on 16 vCPUs (AMD EPYC).", "HSE06 single point without a core hole, in VASP, from a semilocal warm-up, 3 runs (170 to 171 atoms): 2,392 to 2,828 s each on 16 vCPUs (AMD EPYC).", "HSE06 single point with a core hole, in VASP, from a semilocal warm-up, 7 runs (170 to 171 atoms): 2,378 to 2,948 s each on 16 vCPUs (AMD EPYC, Intel Xeon).", "PBEsol single points without a core hole and with each, in VASP, from a semilocal warm-up, 3 runs (170 to 171 atoms): 421 to 768 s each on 16 vCPUs (AMD EPYC).", "PBEsol single point without a core hole, in VASP, from a semilocal warm-up (170 atoms): 371 s on 16 vCPUs (AMD EPYC)."]}